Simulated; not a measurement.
{"formula": "CmO(OH)", "space_group": "P2_1/m", "property": "refractive index and optical absorption", "method": {"name": "r²SCAN by independent particles, moved to HSE06's gap, without excitons, local fields, phonons or spin–orbit coupling", "program": "dft", "known_error": "We have no test on magnets, and in our tests on 54 other crystals with direct gaps over 1.2 eV, it missed the refractive index measured below the gap by 3% on average."}, "notes": ["In a magnet one shift for all transitions is crude, and those within an ion's own shell, which colour many such crystals, are missing. If p, d or f levels of Cm form a band edge, spin–orbit coupling mixes them, which can brighten a weak or forbidden transition, though not one that parity forbids, and can shrink the spread between polarisations. r²SCAN misplaces the f levels of Cm, so the transitions from or to them are unreliable.", "Spin–orbit coupling, which is left out, narrows the band gap by an estimated 0.47 eV, and may move the onsets by as much.", "The onsets share the error of HSE06's gap. We have no test on such magnets, and in our tests on four magnetic dioxides of actinides HSE06 missed the measured gap by 0.3 eV on average.", "The remaining notes are on the crystal's structure and ground state.", "Nearly all the compounds of Cm from which the hull is built are copies of like elements' compounds, so a missing competing phase is likelier than usual.", "The gap in r²SCAN is typically 20 to 30% too narrow, by our tests.", "With spin–orbit coupling a gap in r²SCAN is usually too narrow, so it needn't be nearer the real one than the gap without.", "r²SCAN can choose the wrong magnetic order, or give one to a crystal that really has none."], "structure": {"cell": {"a": 4.39, "b": 3.795, "c": 6.23, "beta": 108.64}, "sites": [["Cm", "2e", 0.1642, 0.25, 0.3082], ["O", "2e", 0.7378, 0.25, 0.4576], ["O", "2e", 0.7427, 0.25, 0.9389], ["H", "2e", 0.5193, 0.25, 0.9289]], "relaxed_in": "r²SCAN", "starting_structure": "a guess, made by putting other elements into another crystal's structure, with its cell estimated from like compounds, by learned potentials and a fit to DFT's volumes"}, "values": {"refractive_index_at_long_wavelengths": 1.96, "electronic_permittivity": 3.84, "refractive_index_at_589_nm": 2.0, "refractive_index_at_589_nm_by_polarisation": {"perpendicular to the ab plane": 1.96, "along a": 2.01, "along b": 2.02}, "birefringence_at_long_wavelengths": 0.05, "birefringence_at_589_nm": 0.056, "abbe_number": 38, "onset_of_direct_absorption_at_1_per_μm_eV": 4.74, "onset_above_band_gap_eV": 0.27, "onset_of_direct_absorption_at_10_per_μm_eV": 5.36, "direct_absorption_at_589_nm_per_μm": 0, "efficiency_of_an_ideal_solar_cell_0.5_μm_thick_by_direct_absorption_percent": 0.0}, "ground_state": {"method": "r²SCAN", "program": "dft", "energy_above_hull_meV_per_atom": 0, "magnetic_order": "antiferromagnetic"}, "notes_on_the_results": {"notes": ["Every transition is moved up by 1.36 eV, which makes the least direct gap 4.49 eV, as in HSE06. The band gap in HSE06 is 4.47 eV, and without phonons nothing is absorbed between the two.", "The transition across r²SCAN's least direct gap, at Γ, is weak: its Kane energy 2|p|²/m is 0.19 eV, as a mean over polarisations. The first transition at that point whose mean Kane energy is 1 eV or more lies 1.98 eV higher.", "Some polarisation reaches 1 per μm at 4.67 eV, and at 4.83 eV all of them do, a spread of 0.16 eV. The first polarisation lies along b and the last at 21° from a, 90° apart.", "Up to 11 eV, the mean ε₂, smoothed by 0.1 eV, has peaks of 2.9 at 5.9 eV and 4.1 at 8.6 eV."]}, "run_times": {"this_property": ["HSE06 single point with band energies (8 atoms, 75 k-points, bands at 10 k-points, spin-polarised): 2.8 min on 16 vCPUs (Intel Xeon).", "r²SCAN single point with independent-particle optics, 2 runs (8 atoms, 350 k-points, spin-polarised): 2.1 min (1 k-point for the optics, 37 empty bands) and 16 min (47 empty bands, k·p interpolation between the k-points) on 4 vCPUs (Intel Xeon).", "Together these used 1.9 vCPU-hours."]}}